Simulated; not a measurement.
{"formula": "KCu2NbSe4", "space_group": "Ama2", "property": "point defect", "of": {"defect": "N on Se's site", "site": ["Se", "4b", 0.25, 0.4972, 0.4972]}, "method": {"name": "DD-RSH-CAM supercell at one k-point, with the atoms held where r²SCAN+rVV10 left them after a search in PBEsol, and corrected for its size", "program": "VASP 6.6.1, with our DFT code for the band gap and the permittivities, and pydefect 0.10.1 for the correction", "known_error": "Four deep acceptors' levels were 0.4 to 1.2 eV deeper than measured."}, "notes": ["Each charge's spin was chosen at a k-point that splits degenerate levels, and in PBEsol unless another came close there, so a higher one may be the true one. Only the nearest neighbours are listed, so longer bonds may be left out.", "The remaining notes are on the crystal's structure and ground state.", "r²SCAN+rVV10 puts Cu's and Ag's filled d levels too high, so such a compound's gap is typically 0.6 to 1.1 eV too narrow, and can close."], "caution": "Some of these results are doubtful; see the notes after them.", "values": {"host_band_gap_eV": 2.73}, "structure": {"cell": {"a": 7.62, "b": 18.814, "c": 5.639}, "sites": [["K", "4b", 0.25, 0.1822, 0], ["Cu", "4a", 0, 0, 0.2634], ["Cu", "4b", 0.25, 0.3929, 0.2453], ["Nb", "4b", 0.25, 0.3895, 0.7454], ["Se", "4b", 0.25, 0.2868, 0.4904], ["Se", "4b", 0.25, 0.4972, 0.4972], ["Se", "8c", 0.0089, 0.1076, 0.4964]], "relaxed_in": "r²SCAN+rVV10", "starting_structure": "a measured one from the Crystallography Open Database"}, "ground_state": {"method": "r²SCAN+rVV10", "program": "our DFT code", "energy_above_hull_meV_per_atom": 0, "magnetic_order": "none"}, "notes_on_the_results": {"notes": ["Charges from +1 to −1 were calculated, in a supercell of 48 atoms whose images lie 9.5 Å apart. There, at one mean-value k-point, away from Γ, VASP relaxed twelve defect structures with PBEsol, and then, with r²SCAN+rVV10, the best at each charge that the defect held. A relaxation stops, often at its first step in the second functional, once it is predicted to gain under 4 meV more in the first or 8 meV in the second, and that gain is counted. One that runs out of steps may have up to 50 meV left. The size correction (after Kumagai and Oba) uses a static permittivity of 8.4 to 14.1 by axis. Of three sites it is on the one that is lowest at a charge of −1, by 0.00 and 0.01 eV in PBEsol. Its other charges were started only there, and on another site its levels may differ.", "VASP then ran DD-RSH-CAM on four of the defect's structures and on the perfect cell, with the atoms held. Those are the states that were stable in r²SCAN or might become so, and the hybrid hasn't tested any other charge. The valence-band top is the perfect cell's highest level, moved by r²SCAN's step from its k-point to the true top, and the gap of 2.7 eV is DD-RSH-CAM's by our DFT code. DD-RSH-CAM's share of exact exchange falls from 100% at short range to 17% at long range, which is the inverse of the crystal's electronic permittivity, and is half way between at 0.4 Å. Where a band edge is made of d levels whose shell isn't full, DD-RSH-CAM's gap can be far too wide: by 1 to 3 eV in the monoxides from MnO to NiO (Liu et al., 2020, J. Phys.: Condens. Matter 32, 015502). In our tests it is 0.7 eV too wide in TiO₂, whose shell is empty, and in LiCoO₂, whose cobalt has no moment, it is 6.5 eV where HSE06 gives 4.2. In our tests DD-RSH-CAM gives Cu₂O its measured gap, but makes those of CuCl, CuBr and CuI 0.5 to 0.8 eV too wide.", "As the Fermi level rises through the gap, the defect's charge goes from +1 to 0, then −1. (+1/0) lies 0.77 eV above the valence-band top and 1.96 eV below the conduction-band bottom. (0/−1) lies 1.27 eV above the valence-band top and 1.46 eV below the conduction-band bottom.", "Counting from the valence-band top, the study from r²SCAN+rVV10's energies, in HSE06's gap of 2.2 eV, has (+1/0) at 0.23 eV; (0/−1) at 0.72 eV. That puts (+1/0) 1.99 eV and (0/−1) 1.49 eV below HSE06's conduction-band bottom.", "At a charge of −1, it has 1 Nb at 1.89 Å and 3 Cu at 2.02 Å, where Se had 3 Cu at 2.42 Å and 1 Nb at 2.46 Å, and lies 0.6 Å off the site. At a charge of 0, with one unpaired electron and 80% of the atoms' spin on one Cu, it has 1 Nb at 1.90 Å and 3 Cu at 2.00 Å, where Se had 3 Cu at 2.42 Å and 1 Nb at 2.46 Å, and lies 0.6 Å off the site. At a charge of +1, with two unpaired electrons and 82% of the atoms' spin on two Cu, it has 1 Nb at 1.91 Å and 3 Cu at 1.98 Å, where Se had 3 Cu at 2.42 Å and 1 Nb at 2.46 Å, and lies 0.7 Å off the site.", "At a charge of −1, DD-RSH-CAM leaves a force of 1.8 eV/Å, net of any in the perfect cell, on an atom, so that state might gain up to some tenths of an eV by relaxing."]}, "run_times": {"this_property": ["Our DFT code, r²SCAN DFPT permittivity and Born charges with their ground state (16 atoms, 48 k-points, further k-points of its own for the field's response): 5 s on one H100 GPU.", "Our DFT code, RPA@r²SCAN dielectric matrix at one q-point with its ground state (16 atoms, 3 k-points, 1,686 empty bands, 150 eV screening cutoff): 1.7 min on 16 vCPUs (Intel Xeon).", "Our DFT code, DD-RSH-CAM single point (16 atoms, 36 k-points): 4.3 min on 16 vCPUs (AMD EPYC).", "Our DFT code, DD-RSH-CAM's screened stand-in single point with band energies (16 atoms, 36 k-points, bands at 3 k-points): 6.0 min on 16 vCPUs (AMD EPYC).", "Our DFT code, r²SCAN single point, 2 runs (16 atoms): 21 s (24 k-points) and 43 s (120 k-points) on 4 vCPUs (AMD EPYC).", "Our DFT code, r²SCAN single point with band energies (16 atoms, 24 k-points, bands at 50 k-points): 20 s on 16 vCPUs (AMD EPYC).", "Our DFT code, r²SCAN single point with band energies (16 atoms, 24 k-points, bands at 18 k-points): 38 s on 4 vCPUs (AMD EPYC).", "Our DFT code, HSE06 single point with band energies (16 atoms, 36 k-points, bands at 3 k-points): 4.2 min on 16 vCPUs (AMD EPYC).", "Our DFT code, r²SCAN single point with band energies (16 atoms, 48 k-points, bands at 4 k-points): 33 s on 4 vCPUs (Intel Xeon).", "Our DFT code, r²SCAN DFPT Γ-point phonons, permittivity and Born charges with their ground state (16 atoms, 48 k-points, further k-points of its own for the field's response): 1.9 min on 16 vCPUs (AMD EPYC).", "Our DFT code, r²SCAN DFPT Γ-point phonons with their ground state (16 atoms, 162 k-points): 2.4 min on 16 vCPUs (AMD EPYC).", "pydefect, finite-size charge corrections, 19 runs: 3 to 4 s each on 4 vCPUs (AMD EPYC), summing to 59 s.", "Its runs, timed or not, include those on the perfect crystal, and the semilocal search for the defect's structures."]}}